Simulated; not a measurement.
{"formula": "Nb3Fe8Ga", "space_group": "P3m1", "property": "Bader charges", "method": {"name": "r²SCAN, with Bader's analysis of the density", "program": "our DFT code", "known_error": "In our tests on over 100 crystals, our DFT code's and VASP's mean charges of an element differed by 0.01 e in the median, and by about 0.3 e at most, in perchlorates, where our DFT code's match a calculation with all the electrons."}, "notes": ["Sites are numbered by element in the order of the structure's list, and are given only where an element's atoms differ by 0.05 e or more.", "A Bader charge is not an oxidation state: in a salt it's usually smaller, and in an alloy it also counts how the atoms share the space.", "Our own script averages the atoms' charges, and gives any maximum of the density on a bond between two like atoms of a non-metal or metalloid to those atoms.", "Electrons between the atoms, as in an electride, count as an atom's unless the density has a maximum there.", "The remaining notes are on the crystal's structure and ground state.", "r²SCAN puts the magnetic metals Cr, Fe and Co too low in energy beside many of their compounds, so one that has been made can seem unstable, most of all where that element is among its competing phases.", "r²SCAN can give a metal moments that are too large, or that the real one lacks, and can choose the wrong order."], "caution": "The crystal's structure or ground state is in some doubt; see the notes after the results.", "structure": {"cell": {"a": 4.852, "c": 7.876}, "sites": [["Nb", "1a", 0, 0, 0], ["Nb", "1a", 0, 0, 0.385], ["Nb", "1b", "1/3", "2/3", 0.5092], ["Fe", "1c", "2/3", "1/3", 0.4429], ["Fe", "1c", "2/3", "1/3", 0.9426], ["Fe", "3d", 0.4972, 0.5028, 0.1933], ["Fe", "3d", 0.8347, 0.1653, 0.694], ["Ga", "1b", "1/3", "2/3", 0.8847]], "relaxed_in": "r²SCAN", "starting_structure": "a calculated one, made by putting other elements into a structure from the Materials Project or the Crystallography Open Database and relaxing it with the learned potential PET-OMat"}, "values": {"mean_charges_e": {"Nb": 0.92, "Fe": -0.34, "Ga": -0.04}, "charges_of_unlike_sites_e": {"Nb1": 0.95, "Nb2": 0.89, "Nb3": 0.91, "Fe1": -0.38, "Fe2": -0.28, "Fe3": -0.37, "Fe4": -0.31}, "mean_basin_volumes_Å3": {"Nb": 14.7, "Fe": 12.7, "Ga": 14.8}}, "ground_state": {"method": "r²SCAN", "program": "our DFT code", "energy_above_hull_meV_per_atom": 77, "magnetic_order": "ferrimagnetic", "kind_of_order_is_decided_in_this_method": false}, "notes_on_the_results": {"notes": ["The remaining notes are on the crystal's structure and ground state.", "Another structure of this formula, one from Alexandria in space group R3m, lies 15 meV per atom below the crystal.", "The magnetic order is undecided, since the lowest states are too close to rank with confidence."]}, "run_times": {"this_property": ["Our DFT code, r²SCAN single point with Bader charges (12 atoms, 800 k-points, spin-polarised): 70 s on 16 vCPUs (AMD EPYC)."]}}